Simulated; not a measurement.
{"formula": "Ti2MnFe", "space_group": "Fm-3m", "property": "magnetic moments under pressure", "method": {"name": "r²SCAN, from cells of slightly less and more volume with the shape and atoms relaxed, at 0 K", "program": "dft", "known_error": "In our tests of r²SCAN on three strongly magnetic metals, the net moment's fall with pressure was within 12% of the measured one in two of them, but three times too small in YFe₂, and in 29 crystals whose d ln m/d ln V was 1 or more, another meta-GGA found no magnetic order in half, and typically differed by a factor of two in the rest."}, "notes": ["The remaining notes are on the crystal's structure and ground state.", "r²SCAN puts the magnetic metals Cr, Fe and Co too low in energy beside many of their compounds, so one that has been made can seem unstable, most of all where that element is among its competing phases.", "r²SCAN can give a metal moments that are too large, or that the real one lacks, and can choose the wrong order."], "values": {"log_moment_slope_with_log_volume": 2.73, "hydrostatic_bulk_modulus_GPa": 58.0}, "structure": {"cell": {"a": 6.085}, "sites": [["Ti", "8c", 0.25, 0.25, 0.25], ["Mn", "4a", 0, 0, 0], ["Fe", "4b", 0.5, 0.5, 0.5]], "relaxed_in": "r²SCAN", "starting_structure": "a calculated one from the Open Quantum Materials Database"}, "ground_state": {"method": "r²SCAN", "program": "dft", "energy_above_hull_meV_per_atom": 24, "magnetic_order": "ferrimagnetic"}, "notes_on_the_results": {"notes": ["With 2% less and more volume (steps of 0.02 in ln V), and the shape and atoms relaxed, in the same magnetic order, the pressure changes by +1.24 and −1.08 GPa, which is a bulk modulus of 58.0 GPa.", "The integral of the spin density's size, which is 1.96 μB per atom, changes by −5.84% when squeezed and by +5.06% when stretched, so d ln m/d ln V is 2.73. The net moment changes by −0.191 and +0.224 μB per formula unit."]}, "run_times": {"this_property": ["r²SCAN relaxation in a fixed cell, 3 runs (4 atoms, 16×16×16 k-mesh, spin-polarised, 1 step): 7 to 9 s each on 16 vCPUs (AMD EPYC), summing to 24 s."]}}